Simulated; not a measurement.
{"material": "amorphous SiO₂/largely crystalline HfO₂ with an oxide layer of 75% Ti and 25% Pm", "family": "dipole layers between amorphous silica and largely crystalline hafnia", "design": {"dopant": "Ti", "codopant": "Pm", "share": 25}, "added_cations_1e14_per_cm2": {"Pm": 1.81, "Ti": 5.44}, "method": "Learned potentials made this structure. NEP89 quenched the two films, and PET-MAD relaxed them, and then, with every mass set to 25 u, melted the middle of the stack at 5000 K, held it at 3200 K for 4.5 ps, cooled it to 1400 K in 9 ps and then to 100 K, and relaxed it. r²SCAN in our DFT code at 500 eV (PAW, Γ point, dipole correction) then relaxed it for up to 12 steps, towards 0.12 eV/Å. Atoms tagged 0 stayed where the potentials put them, and those tagged 2 moved as one body. The undoped stacks' and crystalline oxides' values were calculated beforehand in our DFT code, with the same PAW files. A threshold shift is the vacuum step of a blank, which is the same stack with a layer of HfO₂, less this stack's. The learned potential is poor for open 4f shells, so it melted La in place of Pm, and only the DFT relaxation tells the two apart. There Pm is trivalent, with its 4f electrons held in the core, so their levels are left out of the gap.", "check_against_measurements": "This method missed its check: for six elements, differences between mean shifts were 0.32 V off, where 0.25 was allowed and predicting no change gives 0.44. That supports a large change's direction, and not its size. The other quantities are unchecked. No measured shift was compared for Pm. Measured with Ti alone, in other stacks: about +0.25 V for 1 nm of its oxide (Maeng et al., Applied Physics Letters 96, 082905, 2010).", "limits": "There is no silicon channel, gate metal or fixed charge, and the layer was put at the interface by hand. The potentials have no explicit long-range electrostatics. PET-MAD's energies favour large dipoles more than r²SCAN's do, so it probably exaggerates differences between layers. The slab's free faces can set its gap. The melt's height is fixed by an assumed volume for each oxide, which the added thickness mostly repeats.", "note": "This is one small glass. Its step scatters from glass to glass by 0.6 to 1.2 V, depending on the layer, so only the mean of many is a prediction. A state's shares are as our DFT code divides it among the atoms, and another division would give other shares.", "caution": "Some of these results are doubtful; see the notes after them.", "zero_of_the_shifts": "The blank only adds HfO₂ to HfO₂, which should shift nothing, yet its vacuum step lies 0.26 ± 0.05 V from that of the stack with no layer, for an unknown cause. So the zero of these shifts is unsure by about that much, and those from the blank were mostly more negative than the measured ones. This layer's mean shift is negative from the blank and positive from the stack with no layer, so the calculation doesn't show which way it moves a threshold.", "threshold_shift_of_all_cells_V": {"mean": -0.133, "standard_error": 0.073, "cells": 127, "mean_from_the_stack_with_no_layer": 0.135}, "r2SCAN": {"vacuum_step_hafnia_less_silica_eV": -2.635, "slab_gap_eV": 3.467, "highest_filled_state_shares": {"Si": 0.02, "O": 0.95, "Hf": 0.0, "Pm": 0.01, "Ti": 0.02}, "lowest_empty_state_shares": {"Si": 0.01, "O": 0.22, "Hf": 0.04, "Pm": 0.0, "Ti": 0.73}, "threshold_shift_V": 0.803, "largest_force_left_eV_per_angstrom": 0.051, "dopants": {"Pm": {"effective_coordination_number": 4.87, "oxygen_bond_angstrom": 2.344, "share_of_its_oxygens_on_Si": 0.1, "share_of_its_oxygens_on_Hf": 0.6}, "Ti": {"effective_coordination_number": 3.97, "oxygen_bond_angstrom": 1.834, "share_of_its_oxygens_on_Si": 0.45, "share_of_its_oxygens_on_Hf": 0.41}}, "Si_O_Si_bridges": 39, "oxygens_on_one_Si": 18, "O_O_bonds": 0}, "structure_from_the_learned_potentials": {"cell_angstrom": [10.5, 10.5, 29.0], "elements": "Si O O O O Si O Si O O O O O O O O Si O O O O Si Si O Si Si Si Si O O O O O O O O O Si O O O Si Si O O O Si O Si Si Si Si O O Si O O O O O O O Si Si O O Si Si O Si O O Hf O O O Hf O O Hf O Hf Hf Hf O O O Hf Hf Hf O O O O O O O O O O O Hf O Hf Hf O O O Hf Hf O Hf O Hf O O O O O Hf Hf O O O O O Hf O O O O Hf Hf O Hf O O O O O O O Hf Hf O Pm O O O Ti O O O O O O O Ti Ti O Ti O Ti Ti Pm O O", "tags": "11111001100110100000000001110111011111111100100110011011011010110000000121211111112121121212121212212222112111111121222221222111221221112222122211111111111111111111111", "positions_angstrom": [[2.775, 10.323, 11.0], [9.838, 4.366, 13.335], [2.001, 3.57, 17.828], [6.55, 0.835, 14.85], [4.178, 0.081, 10.324], [8.188, 0.898, 6.743], [1.486, 5.811, 5.094], [6.014, 3.041, 12.237], [8.364, 5.564, 16.076], [5.612, 6.841, 7.091], [10.018, 4.666, 8.353], [9.126, 3.046, 11.246], [0.013, 3.932, 15.792], [2.063, 1.444, 7.714], [8.803, 9.036, 10.345], [3.98, 1.221, 5.765], [5.26, 0.381, 6.336], [0.76, 6.857, 7.409], [5.217, 0.581, 7.937], [10.128, 4.132, 5.847], [8.543, 2.496, 7.07], [6.962, 6.324, 7.889], [1.515, 7.2, 6.003], [6.756, 0.891, 5.931], [4.861, 9.972, 9.045], [2.082, 4.863, 10.868], [0.024, 2.425, 10.712], [2.063, 2.521, 19.071], [9.312, 0.175, 5.769], [8.349, 9.958, 16.237], [8.12, 2.804, 16.358], [5.846, 3.723, 10.801], [3.102, 7.544, 6.217], [8.518, 9.829, 12.88], [6.38, 1.471, 12.03], [2.738, 0.898, 12.198], [6.277, 9.406, 9.645], [1.441, 8.65, 12.827], [1.66, 10.423, 9.856], [10.386, 1.691, 9.258], [6.206, 5.582, 9.14], [8.794, 3.25, 12.852], [1.259, 4.335, 5.808], [4.125, 8.691, 8.352], [1.386, 5.815, 9.732], [7.865, 5.227, 7.024], [2.407, 1.551, 6.084], [0.005, 8.126, 12.283], [8.967, 8.583, 11.917], [0.943, 5.465, 8.23], [9.067, 4.085, 7.102], [7.769, 9.154, 9.084], [4.68, 3.233, 13.132], [0.387, 9.993, 7.633], [1.324, 1.031, 12.988], [2.304, 7.862, 13.94], [1.448, 0.438, 5.388], [7.269, 3.776, 12.982], [3.63, 4.87, 10.323], [7.754, 7.709, 8.322], [1.322, 3.405, 10.682], [8.077, 10.421, 8.088], [9.061, 4.204, 16.45], [5.242, 5.172, 10.403], [0.643, 8.482, 5.451], [5.111, 9.277, 6.012], [0.287, 9.986, 6.01], [4.492, 8.036, 6.895], [2.027, 2.975, 5.35], [0.948, 0.635, 8.634], [1.867, 4.512, 7.311], [1.821, 5.328, 12.402], [8.496, 9.677, 22.367], [6.646, 4.385, 18.268], [4.616, 9.67, 23.854], [6.002, 6.376, 20.216], [7.72, 9.657, 18.303], [5.734, 6.867, 14.363], [0.793, 2.769, 20.072], [1.43, 2.492, 16.0], [9.315, 4.021, 18.073], [5.23, 8.115, 19.765], [0.662, 0.916, 23.464], [2.38, 9.456, 18.51], [7.381, 0.928, 22.084], [8.938, 6.171, 20.248], [8.737, 2.744, 20.259], [5.913, 0.923, 23.478], [2.442, 6.06, 18.101], [3.254, 6.161, 22.373], [6.382, 0.996, 17.816], [1.807, 9.663, 23.892], [3.451, 7.684, 18.889], [4.616, 6.165, 23.855], [6.09, 2.526, 19.962], [1.808, 6.161, 23.892], [3.57, 1.903, 15.742], [7.061, 6.177, 23.906], [1.811, 2.662, 23.891], [4.717, 9.306, 15.564], [4.666, 4.421, 21.89], [0.664, 7.914, 23.469], [4.662, 0.918, 21.892], [0.663, 4.414, 23.468], [10.257, 0.814, 19.824], [3.608, 9.76, 20.27], [4.619, 2.673, 23.847], [8.932, 0.952, 18.383], [5.047, 0.596, 16.24], [5.47, 4.54, 19.872], [2.381, 4.302, 15.101], [4.946, 0.851, 19.705], [0.974, 5.853, 19.591], [10.039, 4.5, 19.859], [9.909, 0.928, 21.88], [3.39, 2.404, 20.009], [9.913, 7.922, 21.885], [4.666, 7.913, 21.895], [9.866, 9.677, 23.838], [5.913, 4.423, 23.48], [8.499, 6.177, 22.373], [3.994, 0.205, 17.993], [7.384, 7.925, 22.088], [7.062, 2.674, 23.9], [7.059, 9.674, 23.897], [8.867, 9.598, 20.172], [7.598, 2.617, 18.519], [1.055, 7.749, 18.031], [2.135, 0.913, 22.076], [9.867, 6.171, 23.846], [6.259, 8.232, 18.004], [8.497, 2.678, 22.369], [3.252, 9.664, 22.375], [5.224, 4.204, 15.814], [10.154, 7.793, 19.654], [1.519, 1.076, 18.45], [9.911, 4.425, 21.884], [2.14, 7.912, 22.083], [7.384, 4.43, 22.089], [2.136, 4.413, 22.078], [3.43, 6.678, 16.426], [9.869, 2.673, 23.84], [5.915, 7.921, 23.482], [3.252, 2.665, 22.37], [1.421, 2.21, 14.029], [6.206, 6.202, 16.502], [5.83, 9.228, 12.779], [8.842, 1.88, 13.796], [5.379, 6.343, 11.509], [8.687, 1.184, 15.525], [7.978, 7.368, 12.323], [0.845, 9.56, 19.851], [10.435, 1.135, 16.004], [0.358, 6.496, 14.893], [3.794, 5.079, 19.1], [1.034, 10.048, 13.633], [6.278, 9.868, 19.95], [0.87, 5.052, 14.052], [3.291, 8.202, 15.44], [0.252, 1.253, 11.815], [6.18, 7.395, 12.751], [2.153, 9.261, 16.403], [6.869, 0.137, 13.136], [4.044, 3.535, 14.802], [10.287, 8.414, 15.984], [9.037, 8.133, 18.039], [2.496, 8.861, 11.624]]}, "structure_after_r2SCAN": {"cell_angstrom": [10.5, 10.5, 29.0], "elements": "Si O O O O Si O Si O O O O O O O O Si O O O O Si Si O Si Si Si Si O O O O O O O O O Si O O O Si Si O O O Si O Si Si Si Si O O Si O O O O O O O Si Si O O Si Si O Si O O Hf O O O Hf O O Hf O Hf Hf Hf O O O Hf Hf Hf O O O O O O O O O O O Hf O Hf Hf O O O Hf Hf O Hf O Hf O O O O O Hf Hf O O O O O Hf O O O O Hf Hf O Hf O O O O O O O Hf Hf O Pm O O O Ti O O O O O O O Ti Ti O Ti O Ti Ti Pm O O", "tags": "11111001100110100000000001110111011111111100100110011011011010110000000121211111112121121212121212212222112111111121222221222111221221112222122211111111111111111111111", "positions_angstrom": [[2.791, 10.321, 10.989], [9.873, 4.421, 13.38], [2.124, 3.595, 17.822], [6.661, 0.81, 14.845], [4.19, 0.101, 10.32], [8.188, 0.898, 6.743], [1.486, 5.811, 5.094], [6.083, 3.035, 12.231], [8.403, 5.539, 16.052], [5.612, 6.841, 7.091], [10.018, 4.666, 8.353], [9.195, 3.085, 11.269], [0.105, 3.96, 15.808], [2.063, 1.444, 7.714], [8.827, 9.048, 10.323], [3.98, 1.221, 5.765], [5.26, 0.381, 6.336], [0.76, 6.857, 7.409], [5.217, 0.581, 7.937], [10.128, 4.132, 5.847], [8.543, 2.496, 7.07], [6.962, 6.324, 7.889], [1.515, 7.2, 6.003], [6.756, 0.891, 5.931], [4.861, 9.972, 9.045], [2.109, 4.858, 10.87], [0.07, 2.424, 10.725], [2.183, 2.521, 19.045], [9.312, 0.175, 5.769], [8.498, 9.914, 16.196], [8.217, 2.789, 16.328], [5.899, 3.728, 10.805], [3.102, 7.544, 6.217], [8.573, 9.846, 12.848], [6.45, 1.468, 12.022], [2.766, 0.871, 12.214], [6.278, 9.399, 9.645], [1.482, 8.636, 12.819], [1.669, 10.424, 9.857], [10.4, 1.698, 9.274], [6.208, 5.6, 9.152], [8.861, 3.292, 12.863], [1.259, 4.335, 5.808], [4.125, 8.691, 8.352], [1.407, 5.796, 9.732], [7.865, 5.227, 7.024], [2.407, 1.551, 6.084], [0.049, 8.129, 12.253], [9.011, 8.59, 11.885], [0.943, 5.465, 8.23], [9.067, 4.085, 7.102], [7.77, 9.155, 9.075], [4.748, 3.214, 13.132], [0.387, 9.993, 7.633], [1.353, 1.014, 12.993], [2.378, 7.859, 13.926], [1.448, 0.438, 5.388], [7.323, 3.774, 12.994], [3.661, 4.862, 10.353], [7.754, 7.709, 8.322], [1.38, 3.385, 10.709], [8.077, 10.421, 8.088], [9.133, 4.202, 16.424], [5.27, 5.166, 10.415], [0.643, 8.482, 5.451], [5.111, 9.277, 6.012], [0.287, 9.986, 6.01], [4.492, 8.036, 6.895], [2.027, 2.975, 5.35], [0.948, 0.635, 8.634], [1.867, 4.512, 7.311], [1.841, 5.353, 12.4], [8.645, 9.648, 22.327], [6.696, 4.353, 18.204], [4.764, 9.642, 23.813], [6.146, 6.34, 20.187], [7.847, 9.613, 18.237], [5.882, 6.908, 14.393], [0.923, 2.762, 20.057], [1.509, 2.503, 15.981], [9.376, 4.026, 18.053], [5.369, 8.069, 19.709], [0.81, 0.887, 23.424], [2.515, 9.439, 18.486], [7.53, 0.9, 22.044], [9.066, 6.15, 20.22], [8.869, 2.72, 20.22], [6.061, 0.894, 23.437], [2.56, 6.045, 18.064], [3.402, 6.133, 22.333], [6.48, 0.986, 17.774], [1.955, 9.635, 23.851], [3.566, 7.672, 18.881], [4.764, 6.136, 23.815], [6.217, 2.506, 19.943], [1.956, 6.132, 23.852], [3.656, 1.954, 15.726], [7.209, 6.148, 23.865], [1.959, 2.633, 23.851], [4.764, 9.368, 15.507], [4.814, 4.392, 21.85], [0.812, 7.885, 23.428], [4.81, 0.89, 21.852], [0.811, 4.385, 23.427], [10.371, 0.804, 19.777], [3.745, 9.745, 20.236], [4.767, 2.644, 23.806], [9.034, 0.926, 18.351], [5.125, 0.64, 16.188], [5.574, 4.521, 19.83], [2.429, 4.347, 15.077], [5.086, 0.822, 19.655], [1.076, 5.855, 19.552], [10.165, 4.482, 19.816], [10.057, 0.899, 21.84], [3.519, 2.379, 19.968], [10.061, 7.893, 21.844], [4.814, 7.884, 21.855], [10.014, 9.648, 23.798], [6.061, 4.395, 23.439], [8.647, 6.148, 22.333], [4.104, 0.194, 17.951], [7.532, 7.896, 22.047], [7.21, 2.646, 23.859], [7.207, 9.646, 23.856], [8.994, 9.572, 20.133], [7.697, 2.6, 18.484], [1.194, 7.728, 17.988], [2.283, 0.885, 22.036], [10.015, 6.143, 23.806], [6.387, 8.151, 17.947], [8.645, 2.649, 22.328], [3.4, 9.636, 22.334], [5.268, 4.264, 15.809], [10.289, 7.764, 19.608], [1.635, 1.082, 18.418], [10.059, 4.396, 21.844], [2.288, 7.883, 22.043], [7.532, 4.402, 22.049], [2.284, 4.384, 22.038], [3.579, 6.701, 16.428], [10.018, 2.644, 23.8], [6.063, 7.892, 23.442], [3.4, 2.636, 22.329], [1.48, 2.2, 14.03], [6.314, 6.169, 16.457], [5.866, 9.217, 12.755], [8.946, 1.919, 13.799], [5.412, 6.31, 11.553], [8.784, 1.172, 15.485], [8.028, 7.367, 12.282], [0.965, 9.548, 19.8], [10.531, 1.142, 15.997], [0.4, 6.58, 14.928], [3.861, 5.113, 19.188], [1.067, 10.025, 13.648], [6.407, 9.827, 19.884], [0.91, 5.132, 14.062], [3.387, 8.21, 15.412], [0.279, 1.245, 11.828], [6.247, 7.391, 12.746], [2.232, 9.266, 16.375], [6.913, 0.11, 13.111], [4.097, 3.591, 14.779], [10.47, 8.486, 16.029], [9.192, 8.125, 17.992], [2.53, 8.856, 11.615]]}, "notes_on_the_results": {"known_limit": "Where our DFT code holds a lanthanide's 4f shell in the core, it uses pslibrary's PAW files with an added f projector. That projector was set by agreement with VASP, so a repeat in VASP isn't wholly independent. "}, "run_times": ["melt and quench of 2 cells with the learned potential PET-MAD, 64 runs (167 atoms): 2,032 to 8,424 s each on 4 vCPUs (AMD EPYC, Intel Xeon).", "r²SCAN relaxation in our DFT code, 128 runs (167 atoms): 123 to 1,285 s each on 16 vCPUs (AMD EPYC, Intel Xeon).", "HSE06 single point in our DFT code, 4 runs (167 atoms): 502 to 1,219 s each on 16 vCPUs (AMD EPYC, Intel Xeon)."]}